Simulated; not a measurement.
{"formula": "Cs2CoSiO4", "space_group": "Cmc2_1", "property": "band gap and magnetic moments under pressure", "method": {"name": "r²SCAN+U (U = 2.3 eV on Co), from cells of slightly less and more volume with the shape and atoms relaxed, at 0 K", "program": "dft", "known_error": "In our tests of r²SCAN on nine mostly stiff crystals without moments, the gap's dE/d ln V was on average 1.0 eV from the measured one and its dE/dP 7 meV per GPa, though a soft crystal's error per GPa can be many times that, and those tests say nothing of a magnet's slopes."}, "notes": ["The remaining notes are on the crystal's structure and ground state.", "In our tests on oxides, the gap in r²SCAN with a U missed measured ones by 0.5 eV on average, and was about as often too wide as too narrow.", "r²SCAN+U can choose the wrong magnetic order, or give one to a crystal that really has none."], "caution": "Some of these results are doubtful; see the notes after them.", "structure": {"cell": {"a": 5.84, "b": 12.488, "c": 8.148}, "sites": [["Cs", "4a", 0, 0.0742, 0], ["Cs", "4a", 0, 0.4068, 0.8536], ["Co", "4a", 0, 0.2069, 0.5788], ["Si", "4a", 0, 0.3025, 0.2929], ["O", "4a", 0, 0.1731, 0.3347], ["O", "4a", 0, 0.3554, 0.479], ["O", "8b", 0.2277, 0.3408, 0.1925]], "relaxed_in": "r²SCAN+U (U = 2.3 eV on Co)", "starting_structure": "a measured one from the Crystallography Open Database"}, "values": {"gap_slope_with_pressure_meV_per_GPa": null, "gap_slope_with_log_volume_eV": null, "least_direct_gap_slope_with_log_volume_eV": null, "log_moment_slope_with_log_volume": 0.01, "hydrostatic_bulk_modulus_GPa": 37.8}, "ground_state": {"method": "r²SCAN+U", "program": "dft", "energy_above_hull_meV_per_atom": 0, "band_gap_eV": 3.58, "magnetic_order": "antiferromagnetic"}, "notes_on_the_results": {"notes": ["With 2% less and more volume (steps of 0.02 in ln V), and the shape and atoms relaxed, in the same magnetic order, the pressure changes by +0.82 and −0.69 GPa, which is a bulk modulus of 37.8 GPa. Each 1% of volume changes a by 0.15%, b by 0.58% and c by 0.27%.", "The r²SCAN+U gap changes by +52 meV when squeezed and by −64 meV when stretched. Those make no single slope. The squeezed side alone gives a dE/d ln V of −2.60 eV and the stretched side −3.19, and neither counts as a result.", "The least direct gap changes by +53 meV when squeezed and by −65 meV when stretched. Those make no single slope. The squeezed side alone gives a dE/d ln V of −2.67 eV and the stretched side −3.27, and neither counts as a result.", "The integral of the spin density's size, which is 0.38 μB per atom, changes by −0.03% when squeezed and by +0.03% when stretched, so d ln m/d ln V is 0.01."]}, "run_times": {"this_property": ["r²SCAN+U relaxation in a fixed cell, 7 runs (32 atoms, 72 k-points, spin-polarised): from 79 s (2 steps) to 2.7 min (5 steps) on 16 vCPUs (AMD EPYC), summing to 15 min.", "r²SCAN+U single point with band energies, 3 runs (32 atoms, 72 k-points, bands at 48 k-points, spin-polarised): 91 s to 2.0 min each on 16 vCPUs (AMD EPYC), summing to 5.2 min.", "Together these used 5.4 vCPU-hours."]}}